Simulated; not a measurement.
{"formula": "FeZn3", "space_group": "P6_3/mmc", "property": "magnetocrystalline anisotropy and orbital moments", "method": {"name": "r²SCAN with spin–orbit coupling, in the projected form, by second variation, summed by tetrahedra", "program": "dft", "known_error": "On 20 ferromagnetic metals in our tests, given their measured structures and orders, it had the measured easy direction for 16 and the anisotropy constant within a factor of two for 10, but another order can reverse its sign. r²SCAN has no unique form for spins that can tilt. On 60 random magnets with small cells, in the DFT code but with smearing, older PAW data and coarser k-meshes, the spin–orbit part in its multicollinear form, which we trust less, differed from the projected form's by a median of 21%, and had the other sign for 6. In the projected form, second variation came within 10% of self-consistent runs for 56 of the 58 of those that had both."}, "notes": ["The anisotropy field is 2K/M, the magnetic hardness is √(K/μ₀M²), and the bound on the energy product is for a coercivity as large as that field.", "The anisotropy is for 0 K, and includes the dipolar energy. We haven't tested the orbital moments against measurements.", "The remaining notes are on the crystal's structure and ground state.", "r²SCAN puts the magnetic metals Cr, Fe and Co too low in energy beside many of their compounds, so one that has been made can seem unstable, most of all where that element is among its competing phases.", "r²SCAN can give a metal moments that are too large, or that the real one lacks, and can choose the wrong order."], "caution": "The crystal's structure or ground state is in some doubt; see the notes after the results.", "structure": {"cell": {"a": 5.284, "c": 8.671}, "sites": [["Fe", "2a", 0, 0, 0], ["Fe", "2c", "1/3", "2/3", 0.25], ["Zn", "6g", 0.5, 0, 0], ["Zn", "6h", 0.8361, 0.6722, 0.25]], "relaxed_in": "r²SCAN", "starting_structure": "a calculated one from the Alexandria database"}, "values": {"anisotropy_constant_MJ_per_m3": 0.25, "anisotropy_energy_meV_per_magnetic_atom": 0.082, "easy_axis": "c", "direction_is_clear_of_the_k_point_error": true, "anisotropy_field_T": 2.6, "magnetic_hardness_parameter": 2.33, "bound_on_the_energy_product_kJ_per_m3": 11, "spin_magnetisation_T": 0.24, "orbital_moments_μB": {"spins along c": {"Fe1": 0.057, "Fe2": 0.07}, "spins along a": {"Fe1": 0.057, "Fe2": 0.063}}}, "ground_state": {"method": "r²SCAN", "program": "dft", "energy_above_hull_meV_per_atom": 24, "magnetic_order": "ferrimagnetic", "kind_of_order_is_decided_in_this_method": false}, "notes_on_the_results": {"notes": ["In the calculated order, spins are opposed in half of the Fe1–Fe2 pairs at 3.74 Å and in all of the Fe1–Fe1 pairs at 4.34 Å. An element's sites are numbered as they come in the structure. The real crystal's pattern can be another.", "Spin–orbit coupling is added to the collinear state by second variation. In r²SCAN the spin moments within atomic spheres are Fe1 2.48 and −2.73; Fe2 2.65; Zn1 −0.01 and −0.05; Zn2 −0.04 μB.", "The easy axis is c. Spins at right angles to it, along a, cost 0.082 meV per magnetic atom more, so K = 0.249 MJ/m³, to within about 0.012 from the k-points and how they are summed.", "In meV per magnetic atom, the energy along a less that along c is made of +0.083 from spin–orbit coupling in second variation with smearing, +0.008 from removing the smearing and −0.009 from the dipolar fields between the atoms (without a sample's shape). Half the change in each element's spin–orbit energy is Fe +0.081, Zn +0.001. That splits what two elements cause together equally between them, and would add up to the first part if second order were exact.", "Orbital moments are means over a site's atoms, projected on orthogonalised (Löwdin) atomic orbitals, in second variation, and positive where parallel to the atom's spin.", "The dipolar part is summed over the spin density of the run without spin–orbit coupling. It leaves out each atom's field on itself, taking an atom to be all the points that lie nearest to it. With touching spheres as the atoms, it would be −0.010 meV per magnetic atom, in place of −0.009.", "In its projected form, r²SCAN sees the spin density only along the direction that is being tested, so a tilt of the spins away from that direction has no exchange field.", "The finest k-mesh has 1,920 points. The directions' energies are summed on it by tetrahedra, which have no smearing but converge more slowly with the k-mesh. The density, the spin and orbital moments and the elements' shares have a Gaussian smearing of 0.1 eV. The PAW data and the cutoff, of 561 eV, are the defaults of the DFT code.", "The remaining notes are on the crystal's structure and ground state.", "Another structure of this formula, one built by analogy in space group Pm-3m, lies 22 meV per atom below the crystal.", "The magnetic order is undecided, since the lowest states are too close to rank with confidence.", "A non-collinear magnetic order, of which none was calculated, is likely to be lower."]}, "run_times": {"this_property": ["r²SCAN single point (16 atoms, 240 k-points, spin-polarised): 31 s on 4 vCPUs (Intel Xeon).", "NumPy and SciPy, dipolar sum over the spin density: 10 s on 4 vCPUs (Intel Xeon).", "r²SCAN single point with force-theorem magnetic anisotropy, continued from the converged state (16 atoms, 240 k-points, 1,920-point k-mesh for the non-self-consistent bands, spin-polarised): 5.9 min on 4 vCPUs (Intel Xeon).", "Together these used 26 vCPU-minutes."]}}